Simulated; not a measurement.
{"formula": "RaFe2F7", "space_group": "P-1", "property": "band gap", "method": {"name": "HSE06, without phonons or spin–orbit coupling, but for the values that name the coupling", "program": "dft", "known_error": "In our tests on 44 magnetic insulators of 3d metals, HSE06 missed the measured gap, mostly an edge of absorption, by 0.7 eV on average, and was usually too wide."}, "notes": ["The least direct gap is taken within one spin.", "HSE06 can hold up moments and open a false gap in a compound that is really a metal, as many with one d electron or a mixed valence are.", "That is with the moments along c, and is only an estimate, since a magnet's band edges may be other states in the two methods.", "Coordinates of k are in the reciprocal axes of the conventional cell.", "The remaining notes are on the crystal's structure and ground state.", "Nearly all the compounds of Ra from which the hull is built are copies of like elements' compounds, so a missing competing phase is likelier than usual.", "r²SCAN+U can choose the wrong magnetic order, or give one to a crystal that really has none.", "With a U, an order of the d orbitals can distort a crystal far more than it really does."], "structure": {"cell": {"a": 5.73, "b": 7.446, "c": 7.501, "alpha": 85.24, "beta": 69.91, "gamma": 68.74}, "sites": [["Ra", "2i", 0.2434, 0.1946, 0.3254], ["Fe", "2i", 0.1196, 0.7935, 0.0793], ["Fe", "2i", 0.3921, 0.4168, 0.6998], ["F", "2i", 0.0032, 0.586, 0.1691], ["F", "2i", 0.0188, 0.9134, 0.3185], ["F", "2i", 0.2131, 0.0327, 0.9657], ["F", "2i", 0.2428, 0.6925, 0.8147], ["F", "2i", 0.2623, 0.5328, 0.4662], ["F", "2i", 0.4843, 0.6867, 0.0646], ["F", "2i", 0.4854, 0.1643, 0.5906]], "relaxed_in": "r²SCAN+U (U = 2.5 eV on Fe)", "starting_structure": "a guess, made by putting other elements into another crystal's structure, with its cell estimated from like compounds, by learned potentials and a fit to DFT's volumes"}, "values": {"band_gap_eV": 1.16, "gap_type": "between opposite spins", "valence_top_at": "zone-boundary point k = (0, 0.5, −0.5)", "conduction_bottom_at": "zone-boundary point k = (0.5, 0.5, 0.5)", "least_direct_gap_eV": 3.33, "least_direct_gap_at": "zone-boundary point k = (0.5, 0, 0.5)", "band_gap_with_spin_orbit_eV": 1.16, "sizes_of_the_largest_moments_within_atomic_spheres_μB": {"Fe": 4.05, "F": 0.12}}, "ground_state": {"method": "r²SCAN+U", "program": "dft", "energy_above_hull_meV_per_atom": 4, "band_gap_eV": 0.56, "band_gap_with_spin_orbit_eV": 0.56, "magnetic_order": "ferrimagnetic"}, "notes_on_the_results": {"notes": ["The valence top is in the majority spin, and the conduction bottom in the other.", "Spin–orbit coupling doesn't change the gap in r²SCAN+U on this structure, and so is taken not to change HSE06's.", "The remaining notes are on the crystal's structure and ground state.", "The crystal's relaxation began in space group C2/c with 20 atoms in the primitive cell, and didn't keep that symmetry."]}, "run_times": {"this_property": ["HSE06 single point with band energies (20 atoms, 24 k-points, bands at 8 k-points, spin-polarised): 2.2 min on 32 vCPUs (Intel Xeon)."]}}